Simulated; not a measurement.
{"property": "binding of a point defect to a dislocation", "host": "InP", "host_structure": "zinc-blende", "dislocation": "30° Shockley partial", "burgers_vector": "1/6⟨112⟩, 2.41 Å long", "line": "⟨110⟩", "glide_plane": "{111}", "core": "In core", "form": "glide set, with its core atoms paired along the line", "defect": "interstitial F", "series": ["Interstitials at the 30° Shockley partial (In core) in InP, by defect", "Interstitial F at the dislocations of InP, by dislocation"], "definition": "The defect's energy in the perfect crystal less that at its best place found at the core, each over the same cell without it, so that a positive value means attraction. The defect is defined by the atoms added and removed, and may take any shape. The main value has the Fermi level 65% of the way up each method's own gap, which is about as near to the middle as the clean cores stay neutral in HSE06, and on each side the charge that HSE06 makes stable there, among those found. The cores' own bands keep their filling.", "cell": "A periodic cell of 576 atoms, 16.7 Å long along the line, has two straight dislocations of opposite sign, joined by a ribbon of intrinsic stacking fault. Each lies 20 Å from the nearest other, and the cell was strained to cancel its mean stress, except along the line. The two cores are chemically unlike, and can carry opposite charges, which shifts each one's electrostatic potential. One dislocation takes the defect.", "method": "Plane-wave PAW DFT in our DFT code, at 0 K, with no vibrations or spin–orbit coupling. Every run has a cutoff of 330 eV (the middle of its fade, and below the program's default for many elements) and Gaussian smearing of 0.01 eV. r²SCAN relaxed the structures, at its own lattice. The values in HSE06 and a dielectric-dependent r²SCAN hybrid (10.3% exact exchange, which is 1/ε∞ in r²SCAN) are single points on those. Each supercell's energy follows our DFT code's search for lower electronic states, magnetic ones included. The reference is a perfect supercell of 576 atoms with the same length along the line. Forces are under 0.02 eV/Å, at the k-point (¼, ¼, ¼). Charged cells have Kumagai and Oba's correction, with r²SCAN's static permittivity (a mean of 12.7), and the two cells are aligned by the potential at the atoms farthest from the cores. A charge counts only where our own test finds its carriers bound to the defect, and not spread through the cell or along a core. A carrier that only a hybrid's own relaxation would trap is missed.", "search": "At the core the learned potential PET-MAD made 96 relaxations, from unlike hollows and other places and from random leaps. At each charge of the main search another learned potential relaxed 76 starts. DFT relaxed 13 structures: the lowest of those, and at other charges its own lowest, and some for their likeness to the crystal's best. The perfect crystal was searched likewise, with 6 in DFT.", "known_errors": "This kind of calculation missed its small check against measurements. In Si, r²SCAN binds neutral O 44% and neutral B 90% more strongly than measured, and neutral Au 53% more weakly, though measurements average over sites. A weaker check of sites, mostly against images of nitride alloys, passed with 9 of 10: in eight cases in GaN, AlN and diamond (four from one experiment) r²SCAN puts the solute on the observed side of the core, as its size alone would, and in GaN it picks the dislocation that gathers more Al, but not the one that gathers more Mg. Binding energies in other hosts, and the charge levels, are unchecked. In 15 repeats, a cell with 1.8 times the atoms changed r²SCAN's binding by 0.025 eV (3%) on average, and by up to 0.08 eV (20%) for a charged dopant in GaAs. In 5, a longer line changed it by 0.016 eV (1%) on average. In 29 random cases, two searches from different seeds, one twice as wide and neither with exchanges of atoms, gave main values within 0.05 eV in 25. For a vacancy and an interstitial in SiC they differed by 0.6 and 0.7 eV (19 and 66%). In 6 cases the energy at some charge differed by over 0.1 eV, so the other charges and the levels are less sure. On 67 bindings in 14 semiconductors, r²SCAN in VASP differed by 0.024 eV (2%) on average, and at most by 0.18 eV (43%), for Cu in InP. That leaves out five in which VASP ended in another spin state, and those in which it gave no value. In 58 tests of r²SCAN, PBEsol and RPBE on small cells, these settings gave forces within 0.5% of those at 600 eV with the default cores.", "doubts": ["A charged defect's binding here includes the electrostatic potential of a charged line, which depends on the distance to the other core, and in a real crystal on its screening."], "charge": {"at_the_core": 1, "in_the_perfect_crystal": -1}, "binding_energy_eV": {"r²SCAN": 1.39, "HSE06": 1.57, "dielectric-dependent r²SCAN hybrid": 1.36}, "agreement": "All find attraction. They span 0.21 eV, or 15% of their mean size.", "by_charge": {"+3": {"r²SCAN at the core": "2 In at 2.10–2.11 Å, 0.0 μB, but not stable while the clean core is neutral, so the core itself may hold these carriers", "r²SCAN in the perfect crystal": "not calculated"}, "+2": {"r²SCAN at the core": "2 In at 2.11–2.12 Å, 1.0 μB, but not stable while the clean core is neutral, so the core itself may hold these carriers", "r²SCAN in the perfect crystal": "not calculated"}, "+1": {"r²SCAN at the core": "2 In at 2.11–2.12 Å, 0.0 μB", "r²SCAN in the perfect crystal": "1 P at 1.68 Å, 0.0 μB", "binding_eV": {"r²SCAN": 2.73, "HSE06": 2.57}}, "0": {"r²SCAN at the core": "4 In at 2.35–2.48 Å, 1.0 μB, and metastable, as freeing carriers to a band gains 0.91 eV", "r²SCAN in the perfect crystal": "leaves holes in a band"}, "−1": {"r²SCAN at the core": "4 In at 2.37–2.47 Å, 0.0 μB, and metastable, as freeing carriers to a band gains 0.54 eV", "r²SCAN in the perfect crystal": "4 In at 2.41 Å, 0.0 μB"}, "−3": {"r²SCAN at the core": "changes the other dislocation's bonds, probably by passing carriers to it", "r²SCAN in the perfect crystal": "not calculated"}}, "charge_levels": {"about": "Transitions between the charges that count, in eV above the perfect crystal's valence edge, so with no shallow, hydrogen-like ones. HSE06 has only the charges that r²SCAN makes stable in or near its gap, at the core or in the crystal. The core's are given only within the window in which the clean core stays neutral, as judged by the clean array's bands and by opening a bond to trap two carriers.", "r²SCAN": {"crystal's_gap": 1.03, "in_the_perfect_crystal": "none found", "window": [0.56, 1.01], "at_the_core": "none found", "binding_eV_with_the_Fermi_level_at_the_window's_ends": [1.61, 0.71]}, "HSE06": {"crystal's_gap": 1.36, "in_the_perfect_crystal": {"+1/−1": 0.38}, "window": [0.83, 1.33], "at_the_core": "none found", "binding_eV_with_the_Fermi_level_at_the_window's_ends": [1.68, 0.68]}}, "by_place": {"about": "r²SCAN's binding at each unlike place that it relaxed, with the charge −1 there and in the perfect crystal. It leaves out 2 where the defect didn't hold that charge or the other dislocation changed, which may be lower.", "columns": ["x from the core's middle (Å)", "y", "the clean site's volume (% over the crystal's)", "nearest atoms", "binding (eV)"], "rows": [[-1.7, -5.3, 2.3, "4 In at 2.37–2.47 Å", 0.13], [-3.1, -2.0, 1.2, "4 In at 2.26–2.57 Å", -0.12], [1.3, 4.9, -2.0, "4 In at 2.33–2.46 Å", -0.24], [1.3, 4.9, -1.4, "4 In at 2.35–2.50 Å", -0.25]]}, "structures_in_r²SCAN": {"about": "Of the main states. Atoms are given in Å from the guest, with z along the line, and at the core y normal to {111}. The crystal's nearest neighbours are 2.56 Å apart. An interstitial's clean site is the six nearest atoms of the clean cell. A Löwdin charge depends on its basis, and suits only a comparison of the two places.", "clean_core": {"period_ang": 8.35, "in_8.35_ang_of_line": {"rings_of_3_4_5_or_7_atoms": {"5": 3}, "atoms_without_their_four_usual_neighbours": {"In bonded to 1 In and 3 P": 2}}, "shortest_and_longest_bonds_ang": {"In–P": [2.51, 2.65], "In–In": [2.8, 2.8]}, "least_and_greatest_bond_angle_deg": [89, 128]}, "at_the_core": {"ang_from_the_core's_middle": 0.9, "side": "the extra half-plane's (compressed)", "clean_site's_Voronoi_volume_percent_over_the_crystal's": 1.3, "electron's_potential_energy_at_the_clean_site_over_the_far_atoms'_eV": 0.42, "nearest_atoms": "2 In at 2.11–2.12 Å", "host_atoms_that_moved_over_0.3_bonds": 0, "Lowdin_charge_e": -0.53, "moment_added_to_the_cell_muB": 0.0, "charge_correction_eV": 0.06, "atoms": ["F 0.00 0.00 0.00", "In 0.10 -0.09 2.11", "In -0.05 -0.09 -2.12", "P -2.25 -1.24 -1.81", "P 2.30 -1.24 1.78", "P 0.02 2.42 -2.12", "P 0.05 2.42 2.20", "In -1.13 3.13 0.06", "In -3.31 -0.33 0.34", "In 3.37 -0.31 -0.37", "P -2.12 -1.19 2.50", "P 2.17 -1.20 -2.52", "P -3.49 2.22 0.22", "P 3.56 2.24 -0.17", "In -1.85 -3.74 -1.35", "In 1.92 -3.76 1.29", "In 2.46 3.17 1.96", "In 2.44 3.16 -2.26", "P -0.54 -4.50 0.81"]}, "in_the_perfect_crystal": {"nearest_atoms": "4 In at 2.41 Å", "host_atoms_that_moved_over_0.3_bonds": 0, "Lowdin_charge_e": -0.54, "moment_added_to_the_cell_muB": 0.0, "charge_correction_eV": 0.06, "atoms": ["F 0.00 0.00 0.00", "In 0.00 2.41 0.00", "In -2.27 -0.80 0.00", "In 1.14 -0.80 -1.97", "In 1.14 -0.81 1.97", "P 1.24 1.75 2.15", "P -1.24 -1.75 -2.15", "P 1.24 1.75 -2.15", "P -1.24 -1.75 2.15", "P 2.48 -1.75 0.00", "P -2.48 1.75 0.00"]}}, "run_times": ["r²SCAN relaxation of the host alone in the dipole's cell, with a search for lower electronic states, in our DFT code (576 atoms): 53 s on one H100.", "a search of a defect's sites and shapes, with the learned potential PET-MAD, 2 runs (576 atoms): 221 to 504 s each on 16 vCPUs (AMD EPYC, Intel Xeon).", "r²SCAN relaxation of the defect in the dipole's cell, with a search for lower electronic states, in our DFT code, 13 runs (577 atoms): 51 to 170 s each on one H100.", "relaxations with a learned potential, and not DFT, 11 runs (577 atoms): 7 to 22 s each on one shared H100.", "r²SCAN relaxation of the host after the guest has left, in the dipole's cell, with a search for lower electronic states, in our DFT code (576 atoms): 71 s on one H100.", "HSE06 single point of the defect in the dipole's cell, with a search for lower electronic states, in our DFT code, 3 runs (577 atoms): 134 to 142 s each on one H100.", "HSE06 single point of the host alone in the dipole's cell, with a search for lower electronic states, in our DFT code (576 atoms): 116 s on one H100.", "r²SCAN relaxation of carriers that the clean core traps, in the dipole's cell, with a search for lower electronic states, in our DFT code, 2 runs (576 atoms): 49 to 128 s each on one H200.", "HSE06 single point of carriers that the clean core traps, in the dipole's cell, with a search for lower electronic states, in our DFT code (576 atoms): 108 s on one H200.", "dielectric-dependent r²SCAN hybrid single point of the defect in the dipole's cell, with a search for lower electronic states, in our DFT code (577 atoms): 166 s on one H100.", "dielectric-dependent r²SCAN hybrid single point of the host alone in the dipole's cell, with a search for lower electronic states, in our DFT code (576 atoms): 146 s on one H200.", "r²SCAN relaxation of the host alone in the perfect supercell, with a search for lower electronic states, in our DFT code (576 atoms): 46 s on one H100.", "r²SCAN relaxation of the defect in the perfect supercell, with a search for lower electronic states, in our DFT code, 6 runs (577 atoms): 50 to 100 s each on one H100.", "HSE06 single point of the defect in the perfect supercell, with a search for lower electronic states, in our DFT code, 2 runs (577 atoms): 124 to 135 s each on one H100.", "HSE06 single point of the host alone in the perfect supercell, with a search for lower electronic states, in our DFT code (576 atoms): 111 s on one H200.", "dielectric-dependent r²SCAN hybrid single point of the defect in the perfect supercell, with a search for lower electronic states, in our DFT code (577 atoms): 168 s on one H100.", "dielectric-dependent r²SCAN hybrid single point of the host alone in the perfect supercell, with a search for lower electronic states, in our DFT code (576 atoms): 148 s on one H200."]}